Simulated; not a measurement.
{"material": "CuPd(110) on Si₂N₂O(010) (sinoite structure)", "family": "metal films on covalent crystals", "design": {"metal": "CuPd(110)", "substrate": "Si2N2O(010)"}, "interface": "CuPd(110) on Si₂N₂O(010) (sinoite structure)", "metal_structure": "caesium chloride", "model": "A clean film on a clean face, at 0 K. It is strained to a common cell with at least six of its atoms to a layer, and never to a smaller one or a multiple of that, even where the two lattices match, so it usually meets the face at many different sites. The work of adhesion is the work to part them, or twice the metal's surface energy if that is less. The contact angle follows from it by the Young–Dupré equation.", "method": "r²SCAN+rVV10 with PAW at 450 eV, in the DFT code. The learned potential PET-MAD searched for the face's reconstruction and the film's placing, and DFT relaxed the lowest that it found, with the ceramic's lower half held and the film's outer layers rigid. There is no dipole correction. Each material's crystal and surface energy, and an insulator's band edges, were calculated once beforehand, and aren't among this design's timed runs.", "check_against_measurements": {"summary": "This method failed its check. The work of adhesion was compared with published wetting, mostly read at second hand. Nearly all is of liquid drops, whose works were divided by 0.78, the median ratio of the liquids' measured tensions to the calculated surface energies. On 27 pairs, changes were 0.65 J/m² off, where 0.45 was allowed and predicting none gives 0.61, and the values were 0.7 J/m² too high on average, perhaps because the measured faces were oxidised. Changes of metal on one crystal were 0.44 off, against 0.70, and changes of crystal 0.92, against 0.36. The angle was not scored, and the height and the barrier are unchecked. Only six of the listed crystals were compared, and no film of Sb, Bi or a compound.", "properties": {}}, "warnings": ["The film is perfectly ordered, and none of its elements is let gather at a face. Its contact angle is only formal."], "work_of_adhesion_J_per_m2": 2.08, "work_to_part_J_per_m2": 2.08, "work_to_part_before_sides_relax_J_per_m2": 3.35, "work_to_part_by_PET_MAD_J_per_m2": 1.63, "given_back_as_sides_relax_J_per_m2": {"film": 0.12, "ceramic": 1.14}, "contact_angle_degrees": 86, "metal_surface_energy_J_per_m2": 1.95, "ceramic_surface_energy_mean_of_both_faces_J_per_m2": 2.42, "first_layer_above_highest_ceramic_atom_angstrom": 1.71, "first_layer_to_nearest_ceramic_atom": {"Cu–N": {"least_angstrom": 1.96, "mean_angstrom": 2.5, "film_atoms": 7, "film_atoms_near_the_least": 4, "near_means_within_angstrom": 0.35}, "Cu–Si": {"least_angstrom": 2.34, "mean_angstrom": 2.76, "film_atoms": 7, "film_atoms_near_the_least": 4, "near_means_within_angstrom": 0.35}, "Cu–O": {"least_angstrom": 2.77, "mean_angstrom": 3.23, "film_atoms": 7, "film_atoms_near_the_least": 2, "near_means_within_angstrom": 0.35}, "Pd–N": {"least_angstrom": 2.15, "mean_angstrom": 2.6, "film_atoms": 7, "film_atoms_near_the_least": 4, "near_means_within_angstrom": 0.35}, "Pd–Si": {"least_angstrom": 2.31, "mean_angstrom": 2.79, "film_atoms": 7, "film_atoms_near_the_least": 4, "near_means_within_angstrom": 0.35}, "Pd–O": {"least_angstrom": 2.87, "mean_angstrom": 3.24, "film_atoms": 7, "film_atoms_near_the_least": 3, "near_means_within_angstrom": 0.35}}, "in_the_top_angstrom_of_a_cell_of_the_bare_face": "2 N, 2 O and 2 Si", "area_angstrom2": 85.9, "film_principal_strains": [0.045, -0.0559], "angle_as_laid_between_film_shortest_in_plane_bond_and_face_shortest_repeat_degrees": 31.4, "k_mesh": [3, 3, 1], "electron_barrier_with_HSE06_edges_eV": 4.39, "ceramic_HSE06_gap_on_its_mesh_eV": 6.68, "barrier_range_over_the_middle_atoms_eV": 0.25, "barrier_definition": "The bulk's HSE06 conduction edge, lined up on the electrostatic potential at the slab's middle atoms, less the slab's r²SCAN+rVV10 Fermi level. The range is the span of those atoms' line-ups. That span is between single sites of a thin, relaxed slab, and isn't the mean's error. In 173 test designs the innermost atoms alone moved the mean by at most about 0.25 eV.", "bulk_HSE06_and_r2SCAN_edges_seconds_on_16_CPUs": 11, "crystals": ["Si₂N₂O is indexed in Cmc21, with a = 8.867 Å, b = 5.481 Å, c = 4.845 Å, as DFT relaxed it. It started from the Crystallography Open Database's entry 2000185, which PET-MAD relaxed first.", "CuPd is indexed in Pm-3m, with a = 2.966 Å, as DFT relaxed it. It started from the Crystallography Open Database's entry 9008813, which PET-MAD relaxed first."], "structure_relaxed_by_PET_MAD": {"cell_angstrom": [[-8.867, 0.0, 0.0], [0.0, -9.69, 0.0], [0.0, 0.0, 26.029]], "elements": ["N", "N", "N", "N", "Si", "Si", "Si", "Si", "O", "O", "O", "O", "Si", "Si", "Si", "Si", "N", "N", "N", "N", "N", "N", "N", "N", "Si", "Si", "Si", "Si", "O", "O", "O", "O", "Si", "Si", "Si", "Si", "N", "N", "N", "N", "N", "N", "N", "N", "Si", "Si", "Si", "Si", "O", "O", "O", "O", "Si", "Si", "Si", "Si", "N", "N", "N", "N", "Pd", "Pd", "Pd", "Pd", "Pd", "Pd", "Pd", "Cu", "Cu", "Cu", "Cu", "Cu", "Cu", "Cu", "Pd", "Pd", "Pd", "Pd", "Pd", "Pd", "Pd", "Cu", "Cu", "Cu", "Cu", "Cu", "Cu", "Cu", "Pd", "Pd", "Pd", "Pd", "Pd", "Pd", "Pd", "Cu", "Cu", "Cu", "Cu", "Cu", "Cu", "Cu", "Pd", "Pd", "Pd", "Pd", "Pd", "Pd", "Pd", "Cu", "Cu", "Cu", "Cu", "Cu", "Cu", "Cu"], "positions_angstrom": [[-6.323, -0.723, 5.5], [-6.323, -5.568, 5.5], [-2.544, -0.723, 5.5], [-2.544, -5.568, 5.5], [-5.902, -2.215, 5.893], [-5.902, -7.06, 5.893], [-2.966, -2.215, 5.892], [-2.966, -7.06, 5.892], [-4.434, -2.824, 5.568], [-4.434, -7.669, 5.568], [-0.0, -0.122, 6.425], [-0.0, -4.967, 6.425], [-7.265, -4.863, 6.689], [-7.265, -0.018, 6.689], [-1.602, -4.863, 6.689], [-1.602, -0.018, 6.689], [-6.849, -3.183, 6.904], [-6.849, -8.028, 6.904], [-2.018, -3.183, 6.904], [-2.018, -8.028, 6.904], [-1.917, -0.745, 8.267], [-1.917, -5.59, 8.267], [-6.95, -0.745, 8.267], [-6.95, -5.59, 8.267], [-1.562, -2.421, 8.415], [-1.562, -7.266, 8.415], [-7.304, -2.42, 8.415], [-7.304, -7.265, 8.415], [0.0, -2.687, 8.77], [0.0, -7.532, 8.77], [-4.437, -0.264, 9.17], [-4.434, -5.09, 9.146], [-2.858, -4.854, 9.502], [-2.858, -9.705, 9.508], [-6.005, -4.84, 9.5], [-6.012, -9.692, 9.514], [-2.492, -3.182, 9.64], [-2.506, -8.028, 9.638], [-6.372, -3.165, 9.649], [-6.378, -8.018, 9.647], [-6.343, -0.738, 11.055], [-6.351, -5.593, 11.018], [-2.49, -0.772, 11.031], [-2.513, -5.624, 11.016], [-6.001, -2.407, 11.168], [-6.032, -7.265, 11.169], [-2.85, -2.443, 11.163], [-2.887, -7.295, 11.158], [-4.427, -2.675, 11.448], [-4.461, -7.537, 11.452], [0.032, -0.033, 11.432], [0.022, -5.003, 11.744], [-7.297, -4.809, 12.231], [-7.385, -9.62, 12.198], [-1.535, -4.882, 12.24], [-1.436, -9.652, 12.155], [-6.815, -3.185, 12.445], [-6.907, -7.991, 12.446], [-1.976, -3.225, 12.404], [-2.046, -8.073, 12.423], [-11.759, -3.946, 14.282], [-7.946, -2.547, 14.187], [-12.927, -10.967, 14.282], [-10.524, -6.594, 13.983], [-6.628, -5.442, 14.358], [-9.046, -9.655, 14.311], [-14.3, -8.135, 14.182], [-13.008, -6.053, 14.244], [-9.093, -4.7, 14.489], [-14.305, -3.34, 13.997], [-11.682, -8.821, 14.16], [-8.057, -7.371, 13.957], [-10.431, -1.879, 13.775], [-6.534, -10.292, 14.306], [-13.586, -4.643, 16.292], [-9.833, -3.197, 16.312], [-5.921, -1.98, 16.334], [-12.278, -7.468, 16.3], [-8.429, -6.173, 16.361], [-11.0, -10.237, 16.247], [-7.268, -8.788, 16.303], [-10.974, -5.388, 16.292], [-7.339, -3.967, 16.343], [-12.309, -2.588, 16.397], [-9.817, -8.119, 16.24], [-5.862, -6.803, 16.387], [-8.402, -10.946, 16.397], [-13.587, -9.522, 16.285], [-11.653, -4.001, 18.432], [-7.853, -2.616, 18.432], [-12.92, -10.922, 18.432], [-10.387, -6.769, 18.432], [-6.587, -5.385, 18.432], [-9.12, -9.538, 18.432], [-14.187, -8.153, 18.432], [-12.92, -6.077, 18.432], [-9.12, -4.693, 18.432], [-14.187, -3.308, 18.432], [-11.653, -8.846, 18.432], [-7.853, -7.461, 18.432], [-10.387, -1.924, 18.432], [-6.587, -10.23, 18.432], [-13.553, -4.693, 20.529], [-9.753, -3.308, 20.529], [-5.953, -1.924, 20.529], [-12.287, -7.461, 20.529], [-8.487, -6.077, 20.529], [-11.02, -10.23, 20.529], [-7.22, -8.846, 20.529], [-11.02, -5.385, 20.529], [-7.22, -4.0, 20.529], [-12.287, -2.616, 20.529], [-9.753, -8.153, 20.529], [-5.953, -6.769, 20.529], [-8.487, -10.922, 20.529], [-13.553, -9.538, 20.529]]}, "structure_relaxed_by_DFT": {"cell_angstrom": [[-8.867, 0.0, 0.0], [0.0, -9.69, 0.0], [0.0, 0.0, 26.029]], "elements": ["N", "N", "N", "N", "Si", "Si", "Si", "Si", "O", "O", "O", "O", "Si", "Si", "Si", "Si", "N", "N", "N", "N", "N", "N", "N", "N", "Si", "Si", "Si", "Si", "O", "O", "O", "O", "Si", "Si", "Si", "Si", "N", "N", "N", "N", "N", "N", "N", "N", "Si", "Si", "Si", "Si", "O", "O", "O", "O", "Si", "Si", "Si", "Si", "N", "N", "N", "N", "Pd", "Pd", "Pd", "Pd", "Pd", "Pd", "Pd", "Cu", "Cu", "Cu", "Cu", "Cu", "Cu", "Cu", "Pd", "Pd", "Pd", "Pd", "Pd", "Pd", "Pd", "Cu", "Cu", "Cu", "Cu", "Cu", "Cu", "Cu", "Pd", "Pd", "Pd", "Pd", "Pd", "Pd", "Pd", "Cu", "Cu", "Cu", "Cu", "Cu", "Cu", "Cu", "Pd", "Pd", "Pd", "Pd", "Pd", "Pd", "Pd", "Cu", "Cu", "Cu", "Cu", "Cu", "Cu", "Cu"], "positions_angstrom": [[-6.323, -0.723, 5.5], [-6.323, -5.568, 5.5], [-2.544, -0.723, 5.5], [-2.544, -5.568, 5.5], [-5.902, -2.215, 5.893], [-5.902, -7.06, 5.893], [-2.966, -2.215, 5.892], [-2.966, -7.06, 5.892], [-4.434, -2.824, 5.568], [-4.434, -7.669, 5.568], [-0.0, -0.122, 6.425], [-0.0, -4.967, 6.425], [-7.265, -4.863, 6.689], [-7.265, -0.018, 6.689], [-1.602, -4.863, 6.689], [-1.602, -0.018, 6.689], [-6.849, -3.183, 6.904], [-6.849, -8.028, 6.904], [-2.018, -3.183, 6.904], [-2.018, -8.028, 6.904], [-1.917, -0.745, 8.267], [-1.917, -5.59, 8.267], [-6.95, -0.745, 8.267], [-6.95, -5.59, 8.267], [-1.562, -2.421, 8.415], [-1.562, -7.266, 8.415], [-7.304, -2.42, 8.415], [-7.304, -7.265, 8.415], [0.0, -2.687, 8.77], [0.0, -7.532, 8.77], [-4.436, -0.265, 9.156], [-4.433, -5.098, 9.139], [-2.861, -4.851, 9.495], [-2.862, -9.699, 9.498], [-6.004, -4.843, 9.494], [-6.009, -9.694, 9.506], [-2.5, -3.176, 9.635], [-2.509, -8.021, 9.637], [-6.366, -3.166, 9.65], [-6.376, -8.019, 9.65], [-6.332, -0.742, 11.047], [-6.349, -5.593, 11.016], [-2.493, -0.759, 11.024], [-2.514, -5.609, 11.015], [-5.983, -2.406, 11.159], [-6.022, -7.259, 11.164], [-2.841, -2.431, 11.154], [-2.885, -7.278, 11.153], [-4.413, -2.678, 11.457], [-4.454, -7.53, 11.461], [0.039, -0.032, 11.419], [0.025, -4.978, 11.685], [-7.307, -4.806, 12.22], [-7.377, -9.638, 12.195], [-1.525, -4.867, 12.235], [-1.432, -9.645, 12.144], [-6.795, -3.19, 12.44], [-6.889, -8.009, 12.44], [-1.941, -3.194, 12.388], [-2.035, -8.06, 12.413], [-11.745, -3.971, 14.23], [-7.957, -2.54, 14.123], [-12.954, -10.968, 14.248], [-10.49, -6.605, 13.971], [-6.613, -5.456, 14.325], [-9.054, -9.623, 14.278], [-14.271, -8.156, 14.143], [-12.997, -6.067, 14.237], [-9.067, -4.702, 14.427], [-14.305, -3.351, 13.983], [-11.662, -8.842, 14.123], [-8.016, -7.379, 13.91], [-10.458, -1.873, 13.811], [-6.544, -10.298, 14.278], [-13.592, -4.65, 16.242], [-9.843, -3.22, 16.252], [-5.951, -1.999, 16.277], [-12.284, -7.496, 16.238], [-8.452, -6.196, 16.285], [-11.02, -10.26, 16.188], [-7.273, -8.795, 16.24], [-10.998, -5.403, 16.244], [-7.351, -3.994, 16.282], [-12.325, -2.603, 16.325], [-9.831, -8.15, 16.217], [-5.868, -6.81, 16.334], [-8.429, -10.952, 16.331], [-13.601, -9.547, 16.253], [-11.659, -4.009, 18.357], [-7.859, -2.624, 18.357], [-12.926, -10.93, 18.357], [-10.392, -6.777, 18.357], [-6.592, -5.393, 18.357], [-9.126, -9.546, 18.357], [-14.192, -8.162, 18.357], [-12.926, -6.085, 18.357], [-9.126, -4.701, 18.357], [-14.192, -3.317, 18.357], [-11.659, -8.854, 18.357], [-7.859, -7.469, 18.357], [-10.392, -1.932, 18.357], [-6.592, -10.238, 18.357], [-13.559, -4.701, 20.454], [-9.759, -3.317, 20.454], [-5.959, -1.932, 20.454], [-12.292, -7.47, 20.454], [-8.492, -6.085, 20.454], [-11.026, -10.238, 20.454], [-7.226, -8.854, 20.454], [-11.026, -5.393, 20.454], [-7.226, -4.009, 20.454], [-12.292, -2.624, 20.454], [-9.759, -8.162, 20.454], [-5.959, -6.777, 20.454], [-8.492, -10.93, 20.454], [-13.559, -9.546, 20.454]]}, "run_times": ["search of a film's placings with PET-MAD (116 atoms): 102 s on 16 vCPUs (AMD EPYC).", "r²SCAN+rVV10 relaxation of a slab, 5 runs (56 to 116 atoms): 44 to 443 s each on 16 vCPUs (AMD EPYC, Intel Xeon).", "r²SCAN+rVV10 levels of a slab (116 atoms): 190 s on 16 vCPUs (Intel Xeon)."]}